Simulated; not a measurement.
{"reaction": "AlMe2(NEtMe) → AlMe2 + NEtMe", "what": "Loss of NEtMe from (ethylmethylamido)dimethylaluminium as a radical, in the gas", "ligands": {"Me": "methyl", "NEtMe": "ethylmethylamido"}, "about": "Each species is calculated as one uncharged molecule in vacuum, in its lowest form found, whatever its form in a real solid, liquid or vapour. Molecules are chosen to fill series, and some have never been made.", "series": ["Loss of NEtMe from MMe2(NEtMe) as a radical, in the gas", "Loss of X from AlMe2X as a radical, in the gas", "Loss of NEtMe from Al(NEtMe)Z2 as a radical, in the gas"], "method": {"program": "The DFT code, in Gaussian basis sets, with all electrons and scalar relativity (X2C).", "structures": "Shapes, conformers and spins were searched with the learned potential OrbMol-v2. The lowest few of each spin were then relaxed in PBE0-D3(BJ), which also gave the harmonic vibrations. That used x2c-TZVPPall on C and H, and the energies' basis on other atoms.", "energies": "Single points on those structures, each with a search for lower electronic states, in x2c-TZVPPall (quadruple zeta from K on) with added diffuse functions, and with no counterpoise correction. Open shells are unrestricted, and so is a singlet where that lowers it. Each species has the spin that is lowest in ωB97M-V, which is the main method. ωB97M(2) is a double hybrid.", "CCSD(T)": "On restricted Hartree–Fock orbitals, in x2c-TZVPPall, plus MP2's change on going to x2c-QZVPPall with added diffuse functions. Hf to Hg instead have cc-pwCVTZ-PP and cc-pwCVQZ-PP, with core potentials. The valence is correlated, with any shells just under it, and the rest is frozen. It isn't extrapolated to a complete basis.", "thermal_terms": "An ideal gas at 1 bar, of rigid rotors with PBE0-D3(BJ)'s unscaled harmonic vibrations. The entropy of modes under about 100 cm⁻¹ is damped by Grimme's formula. Only one conformer counts, so entropies and free energies of floppy molecules are rough. All the methods share these terms, and the spin–orbit shift.", "charges_and_bond_orders": "Intrinsic charges and spin populations come from the DFT code's own form of intrinsic atomic orbitals, and bond orders are Wiberg–Mayer indices in similar orbitals.", "spin_orbit_coupling": "Only degenerate radicals' first-order lowering is counted, from their PBE0 orbitals, or for a free atom from the DFT code's built-in PBE atom."}, "check_against_measurements": "This reaction counts as unchecked, as the check had too few cases like it. On 36 measured main-group bond enthalpies (nearly all to H, halogens or alkyls, and none of them to Ga or In), ωB97M-V is off by a mean of 10 kJ/mol (3.1%), and passes the marks that were set beforehand.", "check_of_the_search": "Of 139 random reactions that were searched again, with 2.5 times the effort and other random starts, 0 of 263 species and 2 of 32 saddles came out over 4 kJ/mol lower. The largest fall in a barrier was 41 kJ/mol (13%). The reaction enthalpies moved by a mean of 0.1 kJ/mol (0.04%). That leaves out 1 whose repeat hadn't ended.", "products_less_reactants": {"enthalpy_at_298_K_kJ_per_mol": {"ωB97M-V": 402.1, "PBE0-D3(BJ)": 372.8, "r²SCAN-D4": 365.4, "ωB97M(2)": 402.3, "CCSD(T)": 401.3}, "agreement": "The 5 values agree on its sign. They span 37 kJ/mol, or 9% of ωB97M-V's.", "its_parts_kJ_per_mol": {"ωB97M-V electronic energy": 416.7, "spin–orbit shift": 0.0, "PBE0-D3(BJ) zero-point energy": -17.1, "heating to 298 K": 2.5}, "PBE0-D3(BJ)_entropy_at_298_K_J_per_mol_K": 185, "ωB97M-V_Gibbs_energy_at_1_bar_kJ_per_mol": {"298 K": 347, "500 K": 309, "700 K": 271}, "D3(BJ)_dispersion's_part_of_PBE0's_value_kJ_per_mol": 12.3}, "the_broken_bond_in_PBE0-D3(BJ)": {"ligand": "NEtMe", "distances_Å": {"Al–N": 1.781}, "bond_order": 0.93, "relaxed_force_constant_N_per_m": 370, "ligand's_intrinsic_charge_e": -0.37, "ligand's_Bader_charge_e": -0.8, "electronic_energy_to_part_the_unrelaxed_fragments_kJ_per_mol": 398, "their_relaxation_afterwards_kJ_per_mol": {"the rest": -3, "the ligand": -9}}, "ceilings_on_the_rate": {"method": "A rough ceiling, as no path was searched: the equilibrium constant, times the rate at which the two products would rejoin if every collision of hard spheres 5 Å across did so, and at most kT/h. A barrier to rejoining, a change of spin or the need to line up makes the real rate lower, perhaps by powers of ten. It's the forward rate alone, in the high-pressure limit, so a small molecule at a reactor's pressure can be far slower, and a surface far faster. The rates aren't checked against measurements, and an error of 10 kJ/mol changes one 8-fold at 300 °C. The methods share their entropies, whose error can be tenfold too, and isn't in the spread.", "200 °C": {"log10_of_the_rate_per_s": {"ωB97M-V": -24.8, "PBE0-D3(BJ)": -21.6, "r²SCAN-D4": -20.7, "ωB97M(2)": -24.8, "CCSD(T)": -24.7}, "spread_across_methods_in_powers_of_ten": 4.1, "in_ωB97M-V": {"set_by": "the products' parting", "ΔH_kJ_per_mol": 401, "log10_of_the_prefactor_of_exp(−ΔH/RT)_per_s": 19.5}}, "300 °C": {"log10_of_the_rate_per_s": {"ωB97M-V": -17.1, "PBE0-D3(BJ)": -14.4, "r²SCAN-D4": -13.7, "ωB97M(2)": -17.1, "CCSD(T)": -17.0}, "spread_across_methods_in_powers_of_ten": 3.4, "in_ωB97M-V": {"set_by": "the products' parting", "ΔH_kJ_per_mol": 400, "log10_of_the_prefactor_of_exp(−ΔH/RT)_per_s": 19.4}}, "400 °C": {"log10_of_the_rate_per_s": {"ωB97M-V": -11.7, "PBE0-D3(BJ)": -9.4, "r²SCAN-D4": -8.8, "ωB97M(2)": -11.7, "CCSD(T)": -11.6}, "spread_across_methods_in_powers_of_ten": 2.9, "in_ωB97M-V": {"set_by": "the products' parting", "ΔH_kJ_per_mol": 399, "log10_of_the_prefactor_of_exp(−ΔH/RT)_per_s": 19.3}}}, "species": [{"species": "AlMe2(NEtMe)", "name": "(ethylmethylamido)dimethylaluminium", "formula": "C5H14AlN", "spin": "singlet", "starts_relaxed": {"by the learned potential": 32, "by DFT, until clearly higher": 2}, "in_PBE0-D3(BJ)": {"bonds_to_the_centre": [{"ligand": "Me", "count": 2, "distances_Å": {"Al–C": 1.956}, "bond_order": 0.83, "relaxed_force_constant_N_per_m": 228, "ligand's_intrinsic_charge_e": -0.38}, {"ligand": "NEtMe", "count": 1, "distances_Å": {"Al–N": 1.781}, "bond_order": 0.93, "relaxed_force_constant_N_per_m": 370, "ligand's_intrinsic_charge_e": -0.37}], "angles_degrees": {"C–Al–C": [125], "C–Al–N": [117]}, "centre's_charge_e": {"intrinsic": 1.14, "Bader": 2.33}, "dipole_moment_D": 0.22, "highest_filled_level_eV": -6.13, "orbital_gap_eV": 5.76, "zero_point_energy_kJ_per_mol": 477.3, "entropy_at_298_K_J_per_mol_K": 441, "strongest_harmonic_infrared_bands_[cm⁻¹,km/mol]": [[711, 108], [751, 131], [1224, 140], [2982, 104], [3123, 99]], "atoms_Å": "Al 0.000 0.000 0.000; C -0.239 1.826 -0.660; H -1.284 2.029 -0.914; H 0.071 2.573 0.075; H 0.343 2.002 -1.569; C 0.817 -0.480 1.712; H 1.032 0.398 2.325; H 0.170 -1.141 2.297; H 1.760 -1.015 1.567; C -1.753 -3.413 -0.362; C -0.433 -2.726 -0.682; N -0.557 -1.330 -1.045; C -1.167 -1.123 -2.337; H -2.253 -2.911 0.469; H -1.587 -4.456 -0.082; H -2.431 -3.405 -1.217; H 0.223 -2.803 0.190; H 0.069 -3.274 -1.494; H -2.211 -1.459 -2.376; H -0.623 -1.660 -3.127; H -1.160 -0.062 -2.595"}}, {"species": "AlMe2", "name": "dimethylaluminium", "formula": "C2H6Al", "spin": "doublet", "⟨S²⟩_in_ωB97M-V": 0.751, "starts_relaxed": {"by the learned potential": 16, "by DFT, until clearly higher": 1}, "in_PBE0-D3(BJ)": {"bonds_to_the_centre": [{"ligand": "Me", "count": 2, "distances_Å": {"Al–C": 1.969}, "bond_order": 0.87, "relaxed_force_constant_N_per_m": 207, "ligand's_intrinsic_charge_e": -0.38}], "angles_degrees": {"C–Al–C": [118]}, "centre's_charge_e": {"intrinsic": 0.76, "Bader": 1.49}, "centre's_intrinsic_spin_population": 0.82, "dipole_moment_D": 0.43, "highest_filled_level_eV": -4.98, "orbital_gap_eV": 3.22, "zero_point_energy_kJ_per_mol": 182.5, "entropy_at_298_K_J_per_mol_K": 312, "strongest_harmonic_infrared_bands_[cm⁻¹,km/mol]": [[672, 60], [738, 74], [1185, 15], [3021, 20], [3096, 20]], "atoms_Å": "Al 0.000 0.000 0.000; C 1.318 0.238 1.444; H 0.907 0.658 2.362; H 1.767 -0.732 1.685; H 2.128 0.891 1.100; C 0.656 -0.666 -1.733; H 1.182 -1.616 -1.586; H -0.125 -0.820 -2.479; H 1.383 0.043 -2.143"}}, {"species": "NEtMe", "name": "ethylmethylaminyl radical", "formula": "C3H8N", "smiles": "CC[N]C", "spin": "doublet", "⟨S²⟩_in_ωB97M-V": 0.754}], "run_times": ["search over shapes, conformers and spins, with the learned potential OrbMol-v2, 3 runs (9 to 21 atoms): 22 to 209 s each on 4 vCPUs (AMD EPYC, Intel Xeon).", "PBE0-D3(BJ) relaxations and vibrations, in the DFT code (21 atoms): 116 s on 8 vCPUs (AMD EPYC).", "single points in four functionals, with PBE0's charges and bond orders, in the DFT code (21 atoms): 83 s on 8 vCPUs (AMD EPYC).", "PBE0-D3(BJ) relaxations and vibrations, in the DFT code, 2 runs (9 to 12 atoms): 30 to 32 s each on 4 vCPUs (AMD EPYC).", "single points in four functionals, with PBE0's charges and bond orders, in the DFT code, 2 runs (9 to 12 atoms): 47 s each on 4 vCPUs (AMD EPYC).", "CCSD(T) in a triple-zeta basis, and MP2 in a quadruple-zeta one, in the DFT code (21 atoms): 293 s on 16 vCPUs (AMD EPYC).", "CCSD(T) in a triple-zeta basis, and MP2 in a quadruple-zeta one, in the DFT code, 2 runs (9 to 12 atoms): 18 to 94 s each on 8 vCPUs (AMD EPYC).", "PBE0-D3(BJ) single points of the two unrelaxed fragments, in the DFT code (9 atoms): 7 s on 4 vCPUs (AMD EPYC)."]}